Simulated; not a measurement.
{"formula": "GdScO3", "space_group": "Pnma", "property": "relaxed structure and ground state", "method": {"name": "AM05", "program": "VASP 6.6.1", "in_general": "The crystal is relaxed with density functional theory in VASP, a plane-wave PAW code, using AM05, a GGA functional, with spin. DFT starts from a learned potential's guess (PET-MAD or PET-OMat) where that lies near the starting structure, and from the starting structure too where the guess goes far. A few collinear magnetic orders are tried wherever a moment survives, and the relaxation keeps the starting symmetry unless such an order lowers it. All this is at 0 K, for perfectly ordered crystals, without zero-point energy, spin–orbit coupling, a Hubbard U or long-range dispersion forces. VASP gives the energies, forces and stresses, and our own optimiser moves the atoms and the cell, with the stress corrected for the finite cutoff."}, "structure": {"cell": {"a": 5.719, "b": 7.919, "c": 5.452}, "sites": [["Gd", "4c", 0.0605, 0.25, 0.4809], ["Sc", "4a", 0, 0, 0], ["O", "4c", 0.4486, 0.25, 0.6239], ["O", "8d", 0.1959, 0.5651, 0.6939]], "relaxed_in": "AM05", "starting_structure": "a measured one from the Crystallography Open Database", "before_relaxation": {"space_group": "Pnma", "cell": {"a": 5.742, "b": 7.926, "c": 5.482}, "sites": [["Gd", "4c", 0.0594, 0.25, 0.4839], ["Sc", "4a", 0, 0, 0], ["O", "4c", 0.4494, 0.25, 0.6201], ["O", "8d", 0.1956, 0.5623, 0.6927]]}}, "values": {"volume_Å3_per_atom": 12.35, "density_g_per_cm3": 6.73, "band_gap_eV": 3.34, "least_direct_gap_eV": 3.34, "magnetic_order": "antiferromagnetic", "net_spin_moment_μB_per_formula_unit": 0.0, "largest_atomic_spin_moment_μB": 6.77}, "measured": ["Measured at an unlisted temperature: a = 5.742 Å, b = 7.926 Å and c = 5.482 Å (Zhurnal Neorganicheskoi Khimii 32, 2087, 1987; COD 1539552). The relaxed volume is 1.0% smaller. In the measured cell, the relaxed fractional coordinates put every atom within 0.03 Å of its measured place."], "notes_on_the_results": {"notes": ["Relaxed GdScO₃: space group Pnma, 20 atoms in the primitive cell, 12.35 Å³ per atom, 6.73 g/cm³", "Neighbours: Gd has 8 O at 2.25 to 2.86 Å [1 more O at 3.36 Å]. Sc has 6 O (2 at 2.08, 2 at 2.10 and 2 at 2.11 Å) [ScO₆ octahedron]. O1 has 2 Sc at 2.11 Å and 2 Gd at 2.25 and 2.35 Å. O2 has 2 Sc at 2.08 and 2.10 Å and 3 Gd (1 at 2.28, 1 at 2.56 and 1 at 2.86 Å). The shortest Gd–Sc distance is 3.20 Å, Gd–Gd 3.81 Å and Sc–Sc 3.95 Å.", "Elemental O couldn't be calculated in AM05, so there is no formation energy.", "Magnetism: antiferromagnetic, with no net moment. Spins are opposed in all of the Gd–Gd pairs at 3.81 Å and in all at 4.03 Å. The spins form alternating (110) layers, 2.3 Å apart. The pairs that O bridges at over 140° are Gd–O–Gd at 5.27 Å (154°), all parallel. The moments within atomic spheres, whose radii are about 0.4 of each atom's shortest bond and so grow with it, are Gd ±6.77 μB.", "This is the lowest state found from 14 collinear starts. On the structure relaxed from parallel spins, rougher runs with fewer k-points give the states these energies in meV per Gd, by the share of Gd–Gd pairs that are opposed: this order (all at 3.81 Å, all at 4.03 Å, all at 4.10 Å and none at 5.27 Å), −2.9; all at 3.81 Å, half at 4.03 Å, all at 4.10 Å and half at 5.27 Å, −2.8; half at 3.81 Å, half at 4.03 Å, half at 4.10 Å and half at 5.27 Å, −2.3; all at 3.81 Å, none at 4.03 Å, all at 4.10 Å and all at 5.27 Å, −2.0; parallel, 0. With the full k-points, and relaxed only where that promised a gain, this state lies 2.9 meV per Gd below parallel spins. This order promised next to none, so its structure is the one to which the parallel start relaxed. The list leaves out further states, from −2.0 up.", "Band gap (AM05): 3.34 eV, direct, at Γ."]}, "run_times": {"this_calculation": ["VASP, AM05 single point, 20 runs (spin-polarised): from 84 s (20 atoms, 24 k-points, light settings) to 9.7 min (40 atoms, 16 k-points, light settings) on 32 vCPUs, summing to 90 min.", "The learned potential PET-OMat, finite-difference Hessian to precondition DFT's relaxation (20 atoms): 10 s on 4 vCPUs (Intel Xeon).", "VASP, AM05 relaxation (20 atoms, 24 k-points, spin-polarised, 3 steps): 4.8 min on 32 vCPUs (Intel Xeon).", "VASP, AM05 single point with band energies (20 atoms, 90 k-points, bands at 85 k-points, spin-polarised): 11 min on 32 vCPUs (Intel Xeon).", "Together these used 56 vCPU-hours."]}}